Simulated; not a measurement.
{"fragment": "HCl", "formula": "HCl", "covered_by": "O*, 12 in the cell, or 10.8 a nm²", "face": "CoSi₂(111)", "about": "Part of a network of reactions for the thermal atomic layer deposition of CoSi2 on itself. The slab was cut from the crystal at rev-vdW-DF2's lattice (a = 5.349 Å), and is 10.7 Å thick, with its lowest 50% of atoms held and Si outermost. In rev-vdW-DF2 it had the lowest surface energy of 18 endings of 9 low-index faces that aren't polar, each in its smallest cell, at chemical potentials midway between those of the film's equilibria with its two neighbouring solids. In rev-vdW-DF2's tests of this slab with Cl, CO and an adatom, a finer k-mesh than the energies' moved an energy of adsorption by up to 0.02 eV (1.6%), a wider cell (where the site was the same) by 0.01 eV (1.2%), and more held layers by 0.09 eV (7.5%), where the percentages are of those energies' mean size.", "method": "Plane-wave PAW DFT in our DFT code. rev-vdW-DF2 made the structures and vibrations, from starts that learned potentials proposed, and r²SCAN+rVV10, optB88-vdW and RPBE are single points on those structures. optB88-vdW is close kin to rev-vdW-DF2, so their agreement shows little. RPBE has no dispersion, so it binds large fragments too weakly, to the slab and to each other. A star marks what is adsorbed. Energies are electronic, with no zero-point energy unless they say so. PET-MAD ran with D3 dispersion. The slab is Co36Si72, with its lowest 54 atoms held, in a cell of 1.12 nm² by 27.5 Å, with a dipole correction. Its k-mesh is 2×2 shifted for structures and 3×3 shifted for energies, which are extrapolated from a Gaussian smearing of 0.2 eV. Each energy had a search for lower electronic states. rev-vdW-DF2's also tested for a magnet, and the other methods have spin only where it found one. In a bond or a structure the slab's atoms are marked (s) and the layer's (l), and z is from the slab's highest atom under the layer alone. Atoms count as bonded within 1.22 times the sum of their covalent radii plus 0.1 Å, and hollows of different stacking aren't told apart. The layer's copies are spectators, and whatever the equation names is added to them. Every structure has that same count, which stay whole on the slab but are arranged anew, and its energy is taken against the layer alone, as its own search arranged it, which needn't be the lowest way. What is added can squeeze the spectators into the rest of a small cell, which can cost more than on a wide face at this coverage. Only a metal atom that is added, bare or in a complex, may bond to spectators, and not if one of its ligands is their like. Any other bond to one counts as another species, and so as another step. Whether such a layer would form, or last at a process's temperature, isn't tested here.", "the_layer_alone_in_rev-vdW-DF2": {"copies_by_their_bonds": {"O to 1 Co and 1 Si": 4, "O to 2 Si": 4, "O to 2 Co and 1 Si": 2, "O to 1 Co and 2 Si": 2}, "copies_under_a_slab_atom": 1, "it_rebuilds_the_face": "It moves atoms of the slab by up to about 1.7 Å."}, "known_errors": ["Against 9 binding energies of H, O and small molecules on Ru, Rh and Ir, derived from measurements, the mean absolute error was 0.33 eV (29% of the mean size) in rev-vdW-DF2, 0.49 (43%) in r²SCAN+rVV10, 0.33 (29%) in optB88-vdW and 0.29 (25%) in RPBE. In rev-vdW-DF2, all of them were too strong. RPBE's error is mostly that of NH₃ and two alkanes, which it binds too weakly or not at all. In rev-vdW-DF2, 7 differences between them of over 0.2 eV (0.61 on average) were 25% off, and 100% had the right sign. So rev-vdW-DF2 missed our pass mark (0.2 eV and 25%, with differences under 50% off and 85% right in sign). Trends between faces are barely tested. No measured case had a halogen, a precursor or a large ligand, or was on Mo or a compound.", "That check is of clean faces. Among spectators only two values were checked, water's binding among O on Ru and CO's barrier to burning among O on Rh (with 0.44 of a layer, against the measured 0.5), and the mean absolute error was 0.18 eV (20% of the mean size) in rev-vdW-DF2, 0.33 (37%) in r²SCAN+rVV10, 0.18 (21%) in optB88-vdW and 0.27 (30%) in RPBE. These are too few for a pass.", "A lower arrangement may exist. A fragment that is no step's reactant has seldom had such a start.", "Of 161 random states and tops on covered faces, a search twice as long from another seed found one lower by over 0.1 eV for 29 (18%), by 1.12 eV at most, and only a higher one for 25. It found one for 1 of the 2 that had none.", "In 14 random cases with no spin in the narrower cells, VASP's r²SCAN+rVV10 gave the saddles' heights over their two ends within 0.008 eV of this program's on average (1.0% of their mean size), and 0.04 eV at worst."], "search": "The learned potential PET-MAD relaxed 56 starts, and then 48 changes to the lowest. Some were set aside, as it bonded to a spectator (32 starts); one of the slab's atoms left its site (7 starts); it broke up (6 starts). Another learned potential relaxed the lowest again. DFT relaxed 2 of the proposed structures.", "outcome": "No minimum was found in which it and the layer both stay whole, with no bond between them that would count as another species. In rev-vdW-DF2 the lowest of the starts that broke gave Cl* + H*, and didn't leave the layer and the slab as they were.", "run_times": ["a search for a fragment's layers with the learned potential PET-MAD (126 atoms): 4,763 s on 16 vCPUs (AMD EPYC).", "anneals by molecular dynamics, and relaxations with a learned potential, and not DFT (120 atoms): 95 s on one shared H100.", "relaxations with a learned potential, and not DFT, 2 runs (120 to 122 atoms): 2 to 3 s each on one shared H100.", "rev-vdW-DF2 relaxation of a slab in our DFT code, 6 runs (120 to 122 atoms): 89 to 563 s each on 16 vCPUs (AMD EPYC).", "rev-vdW-DF2 single point on a slab in our DFT code, with a search for lower electronic states, 3 runs (120 atoms): 34 to 353 s each on 16 vCPUs (AMD EPYC).", "a search for a fragment's poses with the learned potential PET-MAD (110 atoms): 267 s on 16 vCPUs (AMD EPYC).", "a search for a fragment's poses among spectators with the learned potential PET-MAD (122 atoms): 1,527 s on 16 vCPUs (Intel Xeon).", "r²SCAN+rVV10 single point on a slab in our DFT code, with a search for lower electronic states (120 atoms): 194 s on 16 vCPUs (AMD EPYC).", "optB88-vdW single point on a slab in our DFT code, with a search for lower electronic states (120 atoms): 50 s on 16 vCPUs (AMD EPYC).", "RPBE single point on a slab in our DFT code, with a search for lower electronic states (120 atoms): 56 s on 16 vCPUs (AMD EPYC)."]}